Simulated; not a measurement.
{"formula": "HfZrRu2", "space_group": "Fm-3m", "property": "Mössbauer parameters", "of": {"nucleus": "99Ru"}, "method": {"name": "r²SCAN", "program": "dft", "known_error": "In our tests its isomer shifts missed 11 measured ones by 0.06 mm/s on average, of a range of 1.9."}, "notes": ["The parameters are for atoms at rest. Velocities are for the γ ray of 89.4 keV.", "The isomer shift is against Ru metal, from the density at the nucleus by a straight line that is fitted to the measured shifts of 11 sites. Four of those are complex ions, which we calculated in salts of our own choice.", "The values leave out spin–orbit coupling."], "structure": {"cell": {"a": 6.49}, "sites": [["Hf", "4a", 0, 0, 0], ["Zr", "4b", 0.5, 0.5, 0.5], ["Ru", "8c", 0.25, 0.25, 0.25]], "relaxed_in": "r²SCAN", "starting_structure": "a calculated one from the Materials Project"}, "values": {"sites": {"Ru": {"isomer_shift_mm_per_s": -0.07, "quadrupole_coupling_mm_per_s": 0}}}, "ground_state": {"method": "r²SCAN", "program": "dft", "energy_above_hull_meV_per_atom": 1, "magnetic_order": "none"}, "notes_on_the_results": {"notes": ["By Löwdin's projections, Ru's d orbitals hold 7.42 electrons. These counts move charge from anions to cations, so they compare only between sites with like neighbours, and to about 0.03 electron."]}, "run_times": {"this_property": ["r²SCAN single point with electric field gradients, 2 runs (4 atoms): 16 s (18×18×18 k-mesh) and 25 s (24×24×24 k-mesh) on 4 vCPUs (AMD EPYC).", "r²SCAN single point (4 atoms, 15×15×15 k-mesh): 11 s on 4 vCPUs (AMD EPYC).", "Together these used 3.5 vCPU-minutes."]}}